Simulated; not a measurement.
{"formula": "NbPd9Bi2", "space_group": "P4/mmm", "property": "Bader charges", "method": {"name": "r²SCAN, with Bader's analysis of the density", "program": "our DFT code", "known_error": "In our tests on over 100 crystals, our DFT code's and VASP's mean charges of an element differed by 0.01 e in the median, and by about 0.3 e at most, in perchlorates, where our DFT code's match a calculation with all the electrons."}, "notes": ["Sites are numbered by element in the order of the structure's list, and are given only where an element's atoms differ by 0.05 e or more.", "A Bader charge is not an oxidation state: in a salt it's usually smaller, and in an alloy it also counts how the atoms share the space.", "Our own script averages the atoms' charges, and gives any maximum of the density on a bond between two like atoms of a non-metal or metalloid to those atoms.", "Electrons between the atoms, as in an electride, count as an atom's unless the density has a maximum there.", "The values leave out spin–orbit coupling."], "values": {"mean_charges_e": {"Nb": 1.56, "Pd": -0.3, "Bi": 0.56}, "charges_of_unlike_sites_e": {"Pd1": -0.39, "Pd2": -0.23, "Pd3": -0.26, "Pd4": -0.33}, "mean_basin_volumes_Å3": {"Nb": 12.6, "Pd": 16.6, "Bi": 19.6}}, "structure": {"cell": {"a": 3.999, "c": 12.567}, "sites": [["Nb", "1a", 0, 0, 0], ["Pd", "1c", 0.5, 0.5, 0], ["Pd", "2e", 0, 0.5, 0.5], ["Pd", "2h", 0.5, 0.5, 0.3131], ["Pd", "4i", 0, 0.5, 0.1487], ["Bi", "2g", 0, 0, 0.3365]], "relaxed_in": "r²SCAN", "starting_structure": "a calculated one from the Alexandria database"}, "ground_state": {"method": "r²SCAN", "program": "our DFT code", "energy_above_hull_meV_per_atom": 35, "magnetic_order": "none"}, "run_times": {"this_property": ["Our DFT code, r²SCAN single point with Bader charges (12 atoms, 486 k-points): 50 s on 4 vCPUs (Intel Xeon)."]}}